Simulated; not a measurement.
{"formula": "MoP", "space_group": "Pnma", "property": "electric field gradients and quadrupole couplings", "method": {"name": "r²SCAN", "program": "dft", "known_error": "In our tests on 74 crystals, 83 quadrupole couplings of various elements lay typically 10% from the measured ones, and within 25% four times in five, though small ones can be far off."}, "notes": ["The gradients are for atoms at rest. Vzz is the tensor's principal value of largest size. A coupling is the size of eQVzz/h, for the isotope's tabulated quadrupole moment Q (Stone, IAEA, INDC(NDS)-0833, 2021)."], "caution": "Some of these results are doubtful; see the notes after them.", "structure": {"cell": {"a": 5.721, "b": 3.251, "c": 6.246}, "sites": [["Mo", "4c", 0.0126, 0.25, 0.1888], ["P", "4c", 0.1862, 0.25, 0.5664]], "relaxed_in": "r²SCAN", "starting_structure": "a calculated one from the Alexandria database"}, "values": {"sites": {"Mo": {"Vzz_1e21_V_per_m2": 5.5, "asymmetry": 0.57, "Vzz_axis": "along b", "isotope": "95Mo", "quadrupole_coupling_size_MHz": 2.92, "highest_NQR_line_MHz": 0.831}, "P": {"Vzz_1e21_V_per_m2": -3.39, "asymmetry": 0.48}}}, "ground_state": {"method": "r²SCAN", "program": "dft", "energy_above_hull_meV_per_atom": 99, "magnetic_order": "none"}, "notes_on_the_results": {"notes": ["By Löwdin's projections, Mo's d orbitals hold 5.41 electrons, and dxy + dx²−y² − (dxz + dyz)/2 − dz² is +0.02, with z along the axis of Vzz. These counts move charge from anions to cations, so they compare only between sites with like neighbours, and to about 0.03 electron. A positive imbalance makes Vzz more positive, but uneven p orbitals, which aren't counted, often outweigh it.", "At P, a coarser mesh of k-points may change the gradient by up to a quarter, or by 0.04 × 10²¹ V/m² where it is small.", "The remaining notes are on the crystal's structure and ground state.", "The crystal lies 99 meV per atom above another structure of this formula, a measured one (COD 1539074) in space group P-6m2."]}, "run_times": {"this_property": ["r²SCAN single point with electric field gradients, 2 runs (8 atoms): 9 s (1,568 k-points) and 12 s (3,240 k-points) on 16 vCPUs (AMD EPYC).", "r²SCAN single point (8 atoms, 792 k-points): 20 s on 4 vCPUs (AMD EPYC).", "Together these used 6.9 vCPU-minutes."]}}